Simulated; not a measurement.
{"formula": "C15H12N4O2", "space_group": "P-1", "property": "band gap", "method": {"name": "HSE06, without phonons or spin–orbit coupling, but for the values that name the coupling", "program": "dft", "known_error": ""}, "notes": ["Coordinates of k are in the reciprocal axes of the conventional cell."], "structure": {"cell": {"a": 6.923, "b": 9.415, "c": 9.834, "alpha": 82.93, "beta": 71.44, "gamma": 86.71}, "sites": [["C", "2i", 0.0146, 0.0277, 0.2856], ["C", "2i", 0.0308, 0.1262, 0.6962], ["C", "2i", 0.0188, 0.7774, 0.1978], ["C", "2i", 0.0597, 0.3567, 0.7327], ["C", "2i", 0.0618, 0.4931, 0.7744], ["C", "2i", 0.1556, 0.6023, 0.672], ["C", "2i", 0.2458, 0.4364, 0.4892], ["C", "2i", 0.2474, 0.5751, 0.5289], ["C", "2i", 0.356, 0.6611, 0.3991], ["C", "2i", 0.3812, 0.3115, 0.2614], ["C", "2i", 0.4085, 0.805, 0.3674], ["C", "2i", 0.4142, 0.5698, 0.2886], ["C", "2i", 0.4285, 0.2369, 0.8821], ["C", "2i", 0.4772, 0.3811, 0.8529], ["C", "2i", 0.4844, 0.145, 0.7736], ["H", "2i", 0.0079, 0.4907, 0.1137], ["H", "2i", 0.0336, 0.9303, 0.6102], ["H", "2i", 0.0614, 0.9139, 0.787], ["H", "2i", 0.1601, 0.7077, 0.7038], ["H", "2i", 0.1776, 0.0435, 0.2344], ["H", "2i", 0.2778, 0.3206, 0.1966], ["H", "2i", 0.3425, 0.1938, 0.9906], ["H", "2i", 0.3511, 0.2129, 0.3337], ["H", "2i", 0.3666, 0.8765, 0.4513], ["H", "2i", 0.4274, 0.4526, 0.9362], ["H", "2i", 0.4397, 0.0342, 0.8019], ["H", "2i", 0.4614, 0.6886, 0.8097], ["O", "2i", 0.137, 0.7108, 0.9719], ["O", "2i", 0.1944, 0.9273, 0.0048], ["N", "2i", 0.1341, 0.191, 0.5682], ["N", "2i", 0.1217, 0.8072, 0.0517], ["N", "2i", 0.1512, 0.3305, 0.5907], ["N", "2i", 0.3472, 0.4316, 0.3465]], "relaxed_in": "r²SCAN+rVV10", "starting_structure": "a measured one from the Crystallography Open Database"}, "values": {"band_gap_eV": 2.8, "gap_type": "indirect", "valence_top_at": "zone-boundary point k = (0.5, 0.5, 0)", "conduction_bottom_at": "zone-boundary point k = (0.5, 0.5, 0.5)", "least_direct_gap_eV": 2.86, "least_direct_gap_at": "zone-boundary point k = (0.5, 0, 0.5)", "band_gap_with_spin_orbit_eV": 2.8}, "ground_state": {"method": "r²SCAN+rVV10", "program": "dft", "energy_above_hull_meV_per_atom": 304, "band_gap_eV": 2.19, "magnetic_order": "none"}, "notes_on_the_results": {"notes": ["Spin–orbit coupling doesn't change the gap in r²SCAN on this structure, and so is taken not to change HSE06's.", "The remaining notes are on the crystal's structure and ground state.", "Its volume ends 7% smaller than in the measured structure from which it began. The calculation leaves out thermal and zero-point expansion."]}, "run_times": {"this_property": ["HSE06 single point with band energies (66 atoms, 18 k-points, bands at 7 k-points): 44 s on 32 vCPUs (Intel Xeon).", "r²SCAN single point, 2 runs (66 atoms): 14 s (18 k-points) and 42 s (80 k-points) on 16 vCPUs (Intel Xeon).", "r²SCAN single point with band energies, 2 runs (66 atoms, 18 k-points): 21 s (bands at 52 k-points) and 56 s (bands at 76 k-points) on 16 vCPUs (Intel Xeon).", "r²SCAN+SOC single point with band energies (66 atoms, 18 k-points, with a search for the band edges over many further k-points): 32 s on 16 vCPUs (Intel Xeon).", "Together these used 67 vCPU-minutes.", "Of these, the runs added for a study of the band edges with spin–orbit coupling (methods run: r²SCAN, r²SCAN+SOC) used 44 vCPU-minutes.", "A calculation may also rest on runs that weren't added for it."]}}